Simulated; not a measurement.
{"formula": "Cs2NdGdS4", "space_group": "P-3m1", "property": "effective masses", "method": {"name": "r²SCAN+rVV10 without spin–orbit coupling or phonons, as the bare bands' conductivity masses, averaged over each edge's carriers at 300 K", "program": "Our DFT code and BoltzTraP2 26.3.1", "known_error": "We have no test on magnets, whose masses depend strongly on the functional."}, "notes": ["A carrier's mass is the harmonic mean over directions.", "The distance to the next band is the least at one k-point, among the states within 0.1 eV of the edge.", "The masses are averaged over magnetic domains.", "Spin–orbit coupling on its heavy atoms can change the masses markedly.", "Real 4f levels, which are left out, can lie within the gap, and then take the place of a band edge.", "The moments are held in their order, which a real crystal may have lost at 300 K. Another order, even of nearly the same energy, can halve or double a heavy mass.", "The remaining notes are on the crystal's structure and ground state.", "Nd is calculated as trivalent, with its 4f electrons held in the core, so their moment and levels are left out. Its PAW file is pslibrary's, regenerated with an added f projector that was set by agreement with VASP.", "The gap in r²SCAN+rVV10 is usually too narrow, but the 4f levels that are left out, above all Pr's and Tb's, can really lie inside a wide gap, and make the real one narrower still.", "r²SCAN+rVV10 can choose the wrong magnetic order, or give one to a crystal that really has none."], "values": {"electron_mass_mₑ": 0.59, "electron_masses_by_direction_mₑ": {"in the ab plane": 0.51, "along c": 0.88}, "electron_density_of_states_mass_mₑ": 1.2, "effective_density_of_conduction_states_at_300_K_per_cm3": 3.5e+19, "distance_to_the_next_conduction_band_of_its_spin_eV": 0.01, "hole_mass_mₑ": 1.7, "hole_masses_by_direction_mₑ": {"in the ab plane": 1.2, "along c": 8.0}, "hole_density_of_states_mass_mₑ": 4.0, "effective_density_of_valence_states_at_300_K_per_cm3": 2e+20, "distance_to_the_next_valence_band_of_its_spin_eV": 0.0}, "structure": {"cell": {"a": 4.154, "c": 16.059}, "sites": [["Cs", "2d", "1/3", "2/3", 0.2523], ["Nd", "1a", 0, 0, 0], ["Gd", "1b", 0, 0, 0.5], ["S", "2d", "1/3", "2/3", 0.5909], ["S", "2d", "1/3", "2/3", 0.9039]], "relaxed_in": "r²SCAN+rVV10", "starting_structure": "a calculated one from the Open Quantum Materials Database"}, "ground_state": {"method": "r²SCAN+rVV10", "program": "our DFT code", "energy_above_hull_meV_per_atom": 2, "magnetic_order_without_the_4f_moments_of_Nd": "antiferromagnetic"}, "notes_on_the_results": {"notes": ["Two bands of one spin meet at the valence top, to within 5 meV.", "The magnetic cell is twice as large as the crystal's primitive cell. That folds the bands, so the next band can be the same one, brought from another wavevector."]}, "run_times": {"this_property": ["Our DFT code, r²SCAN+rVV10 single point with band energies, 6 runs (16 atoms, 144 k-points, spin-polarised): from 46 s (bands at 36 k-points) to 3.0 min (bands at 320 k-points) on 16 vCPUs (Intel Xeon), summing to 11 min.", "BoltzTraP2, band interpolation and Boltzmann transport (16 atoms, 22 bands, 690 irreducible k-points): 32 s on 4 vCPUs (Intel Xeon).", "Together these used 2.9 vCPU-hours."]}}